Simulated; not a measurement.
{"formula": "Fr2NaAsF6", "space_group": "Fm-3m", "property": "band gap", "method": {"name": "HSE06, without phonons or spin–orbit coupling, but for the values that name the coupling", "program": "dft"}, "notes": ["The change that spin–orbit coupling makes to the gap is from HSE06 made self-consistent with it.", "The remaining notes are on the crystal's structure and ground state.", "Nearly all the compounds of Fr from which the hull is built are copies of like elements' compounds, so a missing competing phase is likelier than usual."], "structure": {"cell": {"a": 9.004}, "sites": [["Fr", "8c", 0.25, 0.25, 0.25], ["Na", "4a", 0, 0, 0], ["As", "4b", 0.5, 0.5, 0.5], ["F", "24e", 0.269, 0, 0]], "relaxed_in": "r²SCAN", "starting_structure": "a guess, made by putting other elements into another crystal's structure, with its cell estimated from like compounds, by learned potentials and a fit to DFT's volumes"}, "values": {"band_gap_eV": 5.96, "gap_type": "indirect", "valence_top_at": "W", "conduction_bottom_at": "L", "least_direct_gap_eV": 6.05, "least_direct_gap_at": "L", "band_gap_with_spin_orbit_eV": 5.9, "least_direct_gap_with_spin_orbit_eV": 6.03}, "ground_state": {"method": "r²SCAN", "program": "dft", "energy_above_hull_meV_per_atom": 54, "band_gap_eV": 5.01, "band_gap_with_spin_orbit_eV": 4.93, "magnetic_order": "none"}, "notes_on_the_results": {"on_the_method": {"known_error": "In our tests on ten ionic halides to which it gave 4 to 6 eV, HSE06 was 1.1 to 2.6 eV narrower than the measured band gap."}}, "run_times": {"this_property": ["HSE06 single point with band energies, 2 runs (10 atoms, 3×3×3 k-mesh): 6 s (bands at 2 k-points) and 11 s (bands at 3 k-points) on 16 vCPUs.", "HSE06+SOC single point with band energies (10 atoms, 3×3×3 k-mesh, bands at 2 k-points): 2.9 min on 32 vCPUs (Intel Xeon).", "Together these used 97 vCPU-minutes."]}}